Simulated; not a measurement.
{"formula": "Ca4Nb2O9", "space_group": "P-1", "property": "refractive index and optical absorption", "method": {"name": "r²SCAN by independent particles, moved to HSE06's gap, without excitons, local fields, phonons or spin–orbit coupling", "program": "dft", "known_error": "In our tests on 54 crystals with direct gaps over 1.2 eV, it missed the refractive index measured below the gap by 3% on average, while Abbe numbers were about a quarter too high, and absorption near the edge was often only half the measured."}, "notes": ["The onsets share the error of HSE06's gap. In our tests on 35 oxides of early transition metals to which it gave over 4 eV, HSE06's gap was always wider than the measured one, mostly an edge of absorption, by 1.0 eV on average.", "Coordinates of k are in the reciprocal axes of the conventional cell.", "The remaining notes are on the crystal's structure and ground state.", "In a wide-gap oxide of Ti, V, Nb, Ta, Mo or W, the gap in r²SCAN is typically 0 to 15% below the measured edge of absorption, by our tests."], "caution": "The crystal's structure or ground state is in some doubt; see the notes after the results.", "structure": {"cell": {"a": 8.023, "b": 9.749, "c": 11.291, "alpha": 72.29, "beta": 88.52, "gamma": 66.96}, "sites": [["Ca", "1a", 0, 0, 0], ["Ca", "1b", 0, 0, 0.5], ["Ca", "2i", 0.0352, 0.3639, 0.4121], ["Ca", "2i", 0.1164, 0.3128, 0.9361], ["Ca", "2i", 0.2289, 0.0122, 0.7296], ["Ca", "2i", 0.3032, 0.9885, 0.2569], ["Ca", "2i", 0.3368, 0.3303, 0.6652], ["Ca", "2i", 0.3727, 0.6884, 0.068], ["Ca", "2i", 0.4552, 0.6294, 0.6017], ["Nb", "1d", 0.5, 0, 0], ["Nb", "1f", 0.5, 0, 0.5], ["Nb", "2i", 0.1499, 0.6742, 0.8269], ["Nb", "2i", 0.1635, 0.6838, 0.3259], ["Nb", "2i", 0.3391, 0.3406, 0.1652], ["O", "2i", 0.0525, 0.353, 0.6178], ["O", "2i", 0.0665, 0.7646, 0.1516], ["O", "2i", 0.0921, 0.8844, 0.3443], ["O", "2i", 0.1105, 0.2641, 0.1734], ["O", "2i", 0.1612, 0.8333, 0.8911], ["O", "2i", 0.1662, 0.7804, 0.6608], ["O", "2i", 0.1907, 0.4876, 0.7849], ["O", "2i", 0.1903, 0.522, 0.0213], ["O", "2i", 0.2326, 0.0874, 0.5011], ["O", "2i", 0.245, 0.4362, 0.2893], ["O", "2i", 0.2752, 0.9851, 0.0582], ["O", "2i", 0.2822, 0.5498, 0.4986], ["O", "2i", 0.3804, 0.1133, 0.8287], ["O", "2i", 0.4075, 0.6488, 0.2766], ["O", "2i", 0.4201, 0.209, 0.0431], ["O", "2i", 0.4602, 0.6008, 0.8535], ["O", "2i", 0.4705, 0.1322, 0.3094], ["O", "2i", 0.4883, 0.8306, 0.4456]], "relaxed_in": "r²SCAN", "starting_structure": "a calculated one from the Materials Project"}, "values": {"refractive_index_at_long_wavelengths": 2.03, "electronic_permittivity": 4.12, "refractive_index_at_589_nm": 2.08, "refractive_index_at_589_nm_by_polarisation": {"at 38° from b": 2.06, "at 13° from a": 2.08, "at 9° from c": 2.1}, "birefringence_at_long_wavelengths": 0.041, "birefringence_at_589_nm": 0.044, "abbe_number": 30, "onset_of_direct_absorption_at_1_per_μm_eV": 4.74, "onset_above_band_gap_eV": 0.67, "onset_of_direct_absorption_at_10_per_μm_eV": 5.16, "direct_absorption_at_589_nm_per_μm": 0, "efficiency_of_an_ideal_solar_cell_0.5_μm_thick_by_direct_absorption_percent": 0.0}, "ground_state": {"method": "r²SCAN", "program": "dft", "energy_above_hull_meV_per_atom": 22, "magnetic_order": "none"}, "notes_on_the_results": {"notes": ["Every transition is moved up by 1.04 eV, which makes the least direct gap 4.18 eV, as in HSE06. The band gap in HSE06 is 4.07 eV, and without phonons nothing is absorbed between the two. The calculated cell is nearly 3 copies of a smaller one, whose bands it folds together, so the least direct gap here may be an indirect gap of that smaller cell.", "The transition across r²SCAN's least direct gap, at the zone-boundary point k = (0, 0.5, 0.5) in this cell's folded zone, is forbidden or nearly so: its Kane energy 2|p|²/m is under 0.01 eV. The first transition at that point whose mean Kane energy is 1 eV or more lies 1.50 eV higher.", "Direct absorption that is under 1 per μm, but can still matter in a thick piece, begins at the least direct gap of 4.18 eV.", "Some polarisation reaches 1 per μm at 4.65 eV, and at 4.78 eV all of them do, a spread of 0.13 eV. The first polarisation lies nearly perpendicular to the ab plane and the last at 20° from a, 78° apart.", "Up to 11 eV, the mean ε₂, smoothed by 0.1 eV, has peaks of 6.5 at 6.5 eV and 5.3 at 9.6 eV.", "The remaining notes are on the crystal's structure and ground state.", "The crystal lies 22 meV per atom above another structure of this formula, one from the Materials Project in space group P2_1/c."]}, "run_times": {"this_property": ["HSE06 single point with band energies (60 atoms, 8 k-points, bands at 4 k-points): 47 s on 32 vCPUs (Intel Xeon).", "r²SCAN single point with independent-particle optics (60 atoms, 24 k-points, 529 bands, k·p interpolation between the k-points): 3.6 min on 16 vCPUs (Intel Xeon).", "r²SCAN single point with independent-particle optics (60 atoms, 24 k-points, 1 k-point for the optics, 211 empty bands): 49 s on 16 vCPUs (Intel Xeon).", "Together these used 95 vCPU-minutes."]}}